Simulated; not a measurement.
{"formula": "NpCo2GeC", "space_group": "Cmcm", "property": "electric field gradients and quadrupole couplings", "method": {"name": "r²SCAN", "program": "dft", "known_error": "In our tests on 74 crystals, none a known magnet or with a U, 83 quadrupole couplings lay typically 10% from the measured ones, but small ones can be far off, and in four salts with nearly degenerate d orbitals Fe's Mössbauer splittings were mostly 1.6 to 3 times too large."}, "notes": ["The gradients are for atoms at rest. Vzz is the tensor's principal value of largest size. A coupling is the size of eQVzz/h, for the isotope's tabulated quadrupole moment Q (Stone, IAEA, INDC(NDS)-0833, 2021).", "Spin–orbit coupling is left out, which can move the gradients at and beside Np. In our tests it moved some heavy elements' by next to nothing, and Bi's in Bi₂Se₃ by over half.", "The gradients are those of the magnetic state, whose order, uneven filling of the orbitals or slight distortion can give a site a gradient or an asymmetry that the structure's symmetry forbids. Where it makes a site's atoms differ, the largest is given. An NQR line leaves out the hyperfine field of that order, which would split it.", "The remaining notes are on the crystal's structure and ground state.", "r²SCAN puts the magnetic metals Cr, Fe and Co too low in energy beside many of their compounds, so one that has been made can seem unstable, most of all where that element is among its competing phases.", "A partly filled 5f shell has several states in r²SCAN, and a calculation can end in one that is up to 0.1 eV per atom above the lowest, with another gap and another ranking of the magnetic orders. In our tests, r²SCAN's volumes for metals with moments on uranium, plutonium or americium ran from 6% too small to 15% too large.", "The ground state's moments on neptunium are the spins alone, without the orbital moments that spin–orbit coupling brings. The real moments on neptunium, and their order, may be quite different, and in many such metals they vanish.", "DFT can miss strong correlation in the 5f bands of neptunium, so the real states at the Fermi level may be quite different.", "r²SCAN can give a metal moments that are too large, or that the real one lacks, and can choose the wrong order."], "caution": "Some of these results are doubtful; see the notes after them.", "values": {"sites": {"Np": {"Vzz_1e21_V_per_m2": null}, "Co": {"Vzz_1e21_V_per_m2": 2.64, "asymmetry": 0.46, "Vzz_axis": "at 19° to its shortest bond (to C)", "isotope": "59Co", "quadrupole_coupling_size_MHz": 26.8, "highest_NQR_line_MHz": 5.61}, "Ge": {"Vzz_1e21_V_per_m2": 4.13, "asymmetry": 0.2, "isotope": "73Ge", "quadrupole_coupling_size_MHz": 19.6, "highest_NQR_line_MHz": 3.25}, "C": {"Vzz_1e21_V_per_m2": -2.67, "asymmetry": 0.45}}}, "structure": {"cell": {"a": 3.791, "b": 10.695, "c": 6.795}, "sites": [["Np", "4c", 0, 0.4497, 0.25], ["Co", "8f", 0, 0.161, 0.0545], ["Ge", "4c", 0, 0.727, 0.25], ["C", "4a", 0, 0, 0]], "relaxed_in": "r²SCAN", "starting_structure": "a calculated one from the Alexandria database"}, "ground_state": {"method": "r²SCAN", "program": "dft", "energy_above_hull_meV_per_atom": 3, "magnetic_order": "ferromagnetic", "kind_of_order_is_decided_in_this_method": false}, "notes_on_the_results": {"notes": ["In 10²¹ V/m², Vzz comes out as −19.1 (asymmetry 0.94) at Np. That isn't given as a value, since the f shell may be partly filled, and this calculation can't be relied on for which of its orbitals are filled.", "By Löwdin's projections, Co's d orbitals hold 7.85 electrons, and dxy + dx²−y² − (dxz + dyz)/2 − dz² is +0.26, with z along the axis of Vzz. These counts move charge from anions to cations, so they compare only between sites with like neighbours, and to about 0.03 electron. A positive imbalance makes Vzz more positive, but uneven p orbitals, which aren't counted, often outweigh it.", "At Ge and C, a coarser mesh of k-points may change the gradient by up to a quarter, or by 0.04 × 10²¹ V/m² where it is small.", "Where the asymmetry is near 1, Vzz's sign and axis say little.", "The remaining notes are on the crystal's structure and ground state.", "The magnetic order is undecided, since the lowest states are too close to rank with confidence.", "The magnetic order is in doubt, since the runs that ranked the orders may have filled the orbitals differently."]}, "run_times": {"this_property": ["r²SCAN single point with electric field gradients, 2 runs (10 atoms, spin-polarised): 2.0 min (1,344 k-points) and 7.1 min (2,916 k-points) on 16 vCPUs.", "r²SCAN single point (10 atoms, 750 k-points, spin-polarised): 92 s on 16 vCPUs (Intel Xeon).", "Together these used 2.8 vCPU-hours."]}}